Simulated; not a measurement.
{"formula": "Tl4V2O7", "space_group": "P-3m1", "property": "electric field gradients and quadrupole couplings", "method": {"name": "r²SCAN", "program": "dft", "known_error": "In our tests on 74 crystals, 83 quadrupole couplings of various elements lay typically 10% from the measured ones, and within 25% four times in five, though small ones can be far off."}, "notes": ["The gradients are for atoms at rest. Vzz is the tensor's principal value of largest size. A coupling is the size of eQVzz/h, for the isotope's tabulated quadrupole moment Q (Stone, IAEA, INDC(NDS)-0833, 2021). A site's number counts its element's sites in the structure's order.", "Spin–orbit coupling is left out, which can move the gradients at and beside Tl. In our tests it moved some heavy elements' by next to nothing, and Bi's in Bi₂Se₃ by over half.", "We haven't compared a gradient at Tl1 and Tl2 with measurement, so the known error doesn't cover it.", "The remaining notes are on the crystal's structure and ground state.", "In our tests on thirteen oxides of pentavalent V, the gap in r²SCAN was from 13% narrower than the measured one to 30% wider, and more often wider.", "With spin–orbit coupling a gap in r²SCAN is usually too narrow, so it needn't be nearer the real one than the gap without."], "caution": "Some of these results are doubtful; see the notes after them.", "structure": {"cell": {"a": 5.955, "c": 7.734}, "sites": [["Tl", "2d", "1/3", "2/3", 0.0873], ["Tl", "2d", "1/3", "2/3", 0.5778], ["V", "2c", 0, 0, 0.2327], ["O", "1a", 0, 0, 0], ["O", "6i", 0.1556, 0.8444, 0.3014]], "relaxed_in": "r²SCAN", "starting_structure": "a measured one from the Crystallography Open Database"}, "values": {"sites": {"Tl1": {"Vzz_1e21_V_per_m2": -18.7, "asymmetry": 0.0}, "Tl2": {"Vzz_1e21_V_per_m2": -2.09, "asymmetry": 0.0}, "V": {"Vzz_1e21_V_per_m2": 4.01, "asymmetry": 0.0, "Vzz_axis": "along c (towards a neighbouring O)", "isotope": "51V", "quadrupole_coupling_size_MHz": 5.04, "highest_NQR_line_MHz": 1.08}, "O1": {"Vzz_1e21_V_per_m2": 4.13, "asymmetry": 0.0, "isotope": "17O", "quadrupole_coupling_size_MHz": 2.55, "highest_NQR_line_MHz": 0.766}, "O2": {"Vzz_1e21_V_per_m2": -2.47, "asymmetry": 0.99, "isotope": "17O", "quadrupole_coupling_size_MHz": 1.53, "highest_NQR_line_MHz": 0.406}}}, "ground_state": {"method": "r²SCAN", "program": "dft", "energy_above_hull_meV_per_atom": 0, "magnetic_order": "none"}, "notes_on_the_results": {"notes": ["By Löwdin's projections, V's d orbitals hold 3.29 electrons, and dxy + dx²−y² − (dxz + dyz)/2 − dz² is +0.17, with z along the axis of Vzz. These counts move charge from anions to cations, so they compare only between sites with like neighbours, and to about 0.03 electron. A positive imbalance makes Vzz more positive, but uneven p orbitals, which aren't counted, often outweigh it.", "Where the asymmetry is near 1, Vzz's sign and axis say little."]}, "run_times": {"this_property": ["r²SCAN single point with electric field gradients (13 atoms, 240 k-points): 8 s on 4 vCPUs (AMD EPYC).", "r²SCAN single point (13 atoms, 240 k-points): 16 s on 4 vCPUs (AMD EPYC).", "Together these used 96 vCPU-seconds."]}}